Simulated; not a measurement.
{"series": "adsorption of a growth species, as the face changes (reaction: GaH(g) → GaH*; crystal: GaN; cover: H)", "what_changes": "the face", "about": "These values are gathered from the members' own records, and the series may have further members that aren't given here. A pair of members is compared in the methods that have both. The methods disagree on it if two put it in opposite orders, each by more than any stated margin, and it's otherwise too close to tell if one is within that margin. Signs are counted likewise. A percentage is null where the mean size is within the margin. Agreement between methods doesn't show that they're right.", "quantities": [{"quantity": "the adsorption energy, in eV", "methods_and_checks": ["Plane-wave PAW DFT on slabs in the DFT code, with no zero-point terms. A learned potential proposed the structures, r²SCAN+rVV10 converged them, and any other method is a single point on those. This sort of step hasn't been checked against measurements. Where 17 of our saddles' energies from the gas were set against experiments, mostly for small molecules on silicon and metals, r²SCAN+rVV10 was off by 0.38 eV on average (70% of their mean size), and too low in 16. On the same structures the error was 0.30 eV (55%) in rev-vdW-DF2, 0.28 eV (51%) in RPBE. RPBE has no dispersion term, so can put a state that dispersion binds, as it does a large adsorbed molecule, far too high. The methods' agreement is therefore also counted without it."], "members": [{"member": "(000-1), with one top atom in four uncovered", "r²SCAN+rVV10": -1.58, "HSE06-D3(BJ)": -1.64, "rev-vdW-DF2": -1.33, "RPBE": -0.8, "ωB97M-V": -1.44}, {"member": "(0001), with one top atom in four uncovered", "r²SCAN+rVV10": -2.51, "HSE06-D3(BJ)": -2.49, "rev-vdW-DF2": -2.08, "RPBE": -1.61, "ωB97M-V": -2.16}, {"member": "(0001)-2×2 with N adatoms", "note": "Its own record lists a doubt. It opens a bond of the surface's as it binds.", "r²SCAN+rVV10": -2.6, "HSE06-D3(BJ)": -2.62, "rev-vdW-DF2": -2.14, "RPBE": -1.69, "ωB97M-V": -2.42}], "agreement": {"margin": 0.03, "all methods but RPBE": {"on_each_member's_sign": {"agree": 3, "disagree": 0}, "on_each_pair's_order": {"agree": 3, "disagree": 0}}, "all methods": {"on_each_member's_sign": {"agree": 3, "disagree": 0}, "on_each_pair's_order": {"agree": 3, "disagree": 0}}, "HSE06-D3(BJ) against r²SCAN+rVV10": {"on_each_member's_sign": {"agree": 3, "disagree": 0}, "on_each_pair's_order": {"agree": 3, "disagree": 0}, "mean_difference": -0.02, "mean_absolute_difference_as_percent_of_the_mean_size": 1.5, "mean_absolute_difference_in_changes_between_members_as_percent_of_their_mean_size": 7.8}, "rev-vdW-DF2 against r²SCAN+rVV10": {"on_each_member's_sign": {"agree": 3, "disagree": 0}, "on_each_pair's_order": {"agree": 3, "disagree": 0}, "mean_difference": 0.38, "mean_absolute_difference_as_percent_of_the_mean_size": 17.0, "mean_absolute_difference_in_changes_between_members_as_percent_of_their_mean_size": 20.6}, "ωB97M-V against r²SCAN+rVV10": {"on_each_member's_sign": {"agree": 3, "disagree": 0}, "on_each_pair's_order": {"agree": 3, "disagree": 0}, "mean_difference": 0.223, "mean_absolute_difference_as_percent_of_the_mean_size": 10.0, "mean_absolute_difference_in_changes_between_members_as_percent_of_their_mean_size": 20.6}, "RPBE against r²SCAN+rVV10": {"on_each_member's_sign": {"agree": 3, "disagree": 0}, "on_each_pair's_order": {"agree": 3, "disagree": 0}, "mean_difference": 0.863, "mean_absolute_difference_as_percent_of_the_mean_size": 38.7, "mean_absolute_difference_in_changes_between_members_as_percent_of_their_mean_size": 12.7}}}]}